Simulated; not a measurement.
{"formula": "DyAlO3", "space_group": "Pnma", "property": "Seebeck coefficient against doping and temperature", "of": {"carriers": "holes"}, "method": {"name": "Boltzmann equation at a constant relaxation time, on HSE06's bands without spin–orbit coupling, as our own script fitted them to its levels and r²SCAN's", "program": "Our DFT code and BoltzTraP2 26.3.1", "known_error": "In our only tests with gaps over 1 eV in r²SCAN, on three oxides and TiCoSb, whose gaps reach 2.2 eV, it fell short of all 14 measured coefficients, typically by a third. Those tests were with spin–orbit coupling."}, "notes": ["BoltzTraP2 interpolated the bands from 130 k-points that symmetry leaves distinct, and misses further points near the edges by about 2 meV.", "Each mass is that of one parabolic band with as many holes and the same conductivity or Seebeck coefficient.", "The values without an axis are for grains of all orientations side by side.", "While one sign of carrier conducts, the coefficient depends on how the relaxation time changes with energy, and not on its length. The second set of values has scattering in proportion to the density of states, which in doped crystals missed measurements by more, nearly always falling short, and sometimes had the wrong sign.", "Doping only moves the Fermi level in the static crystal's bands, which is crude at 10²¹ per cm³. Phonon drag and polarons are left out, and whether the crystal can be so doped or so heated isn't calculated.", "The remaining notes are on the crystal's structure and ground state.", "Dy is calculated as trivalent, with its 4f electrons held in the core, so their moment and levels are left out. Its PAW file is pslibrary's, regenerated with an added f projector that was set by agreement with VASP.", "The gap in r²SCAN is usually too narrow, but the 4f levels that are left out, above all Pr's and Tb's, can really lie inside a wide gap, and make the real one narrower still."], "caution": "Some of these results are doubtful; see the notes after them.", "structure": {"cell": {"a": 5.319, "b": 7.371, "c": 5.171}, "sites": [["Dy", "4c", 0.0531, 0.25, 0.4874], ["Al", "4a", 0, 0, 0], ["O", "4c", 0.4786, 0.25, 0.5844], ["O", "8d", 0.207, 0.5446, 0.7069]], "relaxed_in": "r²SCAN", "starting_structure": "a calculated one from the Materials Project"}, "values": {"net_doping_per_cm3": [1e+18, 1e+19, 1e+20, 1e+21], "seebeck_coefficient_microvolt_per_K": {"300 K": [667, 470, 281, 139], "600 K": [794, 596, 400, 214], "900 K": [849, 651, 453, 259]}, "seebeck_coefficient_with_scattering_by_density_of_states_microvolt_per_K": {"300 K": [556, 360, 177, 40], "600 K": [688, 490, 294, 117], "900 K": [762, 564, 366, 177]}, "seebeck_coefficient_by_axis_microvolt_per_K": {"a": {"300 K": [668, 470, 278, 130], "600 K": [787, 589, 392, 206], "900 K": [844, 645, 448, 254]}, "b": {"300 K": [657, 460, 274, 140], "600 K": [793, 594, 398, 214], "900 K": [846, 647, 450, 255]}, "c": {"300 K": [685, 488, 301, 156], "600 K": [811, 612, 415, 227], "900 K": [863, 665, 467, 272]}}, "conductivity_over_relaxation_time_1e18_per_ohm_m_s": {"300 K": [0.013, 0.13, 1.3, 11], "600 K": [0.0088, 0.088, 0.87, 7.9], "900 K": [0.0062, 0.062, 0.62, 5.8]}, "conductivity_over_relaxation_time_by_axis_1e18_per_ohm_m_s": {"a": {"300 K": [0.017, 0.17, 1.7, 14], "600 K": [0.011, 0.11, 1.1, 9.7], "900 K": [0.0075, 0.075, 0.75, 7.0]}, "b": {"300 K": [0.015, 0.15, 1.4, 11], "600 K": [0.0094, 0.094, 0.93, 8.3], "900 K": [0.0065, 0.065, 0.65, 6.1]}, "c": {"300 K": [0.0078, 0.078, 0.76, 7.4], "600 K": [0.006, 0.06, 0.6, 5.6], "900 K": [0.0045, 0.045, 0.45, 4.3]}}, "fermi_level_below_the_valence_band_top_eV": {"300 K": [-0.13, -0.07, 0.0, 0.08], "600 K": [-0.34, -0.22, -0.1, 0.03], "900 K": [-0.58, -0.4, -0.22, -0.04]}, "conductivity_mass_in_electron_masses": {"300 K": [2.1, 2.1, 2.2, 2.6], "600 K": [3.2, 3.2, 3.2, 3.6], "900 K": [4.5, 4.5, 4.6, 4.9]}, "seebeck_mass_in_electron_masses": {"300 K": [3.8, 3.9, 4.1, 5.5], "600 K": [5.1, 5.1, 5.2, 5.4], "900 K": [5.2, 5.2, 5.2, 5.2]}, "highest_power_factor_over_relaxation_time_1e10_W_per_m_K2_s": {"300 K": 21, "600 K": 36, "900 K": 39}, "doping_at_that_power_factor_per_cm3": {"300 K": 1e+21, "600 K": 1e+21, "900 K": 1e+21}, "seebeck_coefficient_at_that_power_factor_microvolt_per_K": {"300 K": 139, "600 K": 214, "900 K": 259}, "gap_of_these_bands_eV": 7.46}, "ground_state": {"method": "r²SCAN", "program": "our DFT code", "energy_above_hull_meV_per_atom": 0, "magnetic_order_without_4f_moments": "none"}, "notes_on_the_results": {"notes": ["The bands are r²SCAN's, corrected by a fit to HSE06's own levels at 58 k-points. Near the edges the fit misses a point that is left out of it by about 5 meV, on average.", "The bands have a gap of 7.46 eV, against a gap of 6.39 eV in r²SCAN. The 4f electrons of Dy are held in the core. That leaves out their moments, which would scatter the carriers, and their levels, which may lie in the gap and trap them.", "Within 0.3 eV of their top, the valence bands have maxima at Γ (one valley), at Γ (one valley, 0.02 eV lower), at the zone-boundary point k = (0.5, 0, 0.5) (one valley, shared by 2 bands, 0.11 eV lower), at Γ (one valley, 0.11 eV lower) and further off at other points. Here k is in the reciprocal axes of the conventional cell. Valleys with a barrier of under 15 meV between them count as one.", "These bands leave out spin–orbit coupling, which our DFT code can't give with the PAW files that we made to hold 4f in the core. It would change the coefficient wherever it splits or moves a band's edge. In VASP's r²SCAN, the bands have a gap of 6.35 eV with it, and a gap of 6.42 eV without.", "The highest power factor is sought among the dopings of 10¹⁷ to 10²¹ per cm³ that give the coefficient the carriers' own sign, and leave the Fermi level within 0.5 eV of the gap. At 300, 600 and 900 K it is still rising at one of those limits.", "The remaining notes are on the crystal's structure and ground state.", "Learned potentials relaxed some other structures of this formula and put them higher, and DFT didn't calculate them, so one may still be lower."]}, "run_times": {"this_property": ["Our DFT code, r²SCAN single point with band energies, 5 runs (20 atoms, 54 k-points): from 9 s (bands at 5 k-points) to 23 s (bands at 45 k-points) on 4 vCPUs (Intel Xeon), summing to 68 s.", "Our DFT code, r²SCAN single point with band energies (20 atoms, 54 k-points, bands at 99 k-points): 17 s on 16 vCPUs (AMD EPYC).", "Gaussian-process model of a hybrid's correction to the bands, 3 runs: 1 to 2 s each on 4 vCPUs (AMD EPYC), summing to 5 s.", "Our DFT code, HSE06 single point with band energies, 2 runs (20 atoms, 24 k-points, light settings): 2.6 min (bands at 20 k-points) and 4.4 min (bands at 28 k-points) on 16 vCPUs (Intel Xeon).", "BoltzTraP2, band interpolation and Boltzmann transport (20 atoms, 21 bands, 130 irreducible k-points): 8 s on 4 vCPUs (Intel Xeon).", "BoltzTraP2, band interpolation and search for valleys (20 atoms, 21 bands, 130 irreducible k-points): 2 s on 4 vCPUs (Intel Xeon).", "Together these used 2.1 vCPU-hours."]}}